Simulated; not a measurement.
{"material": "amorphous SiO₂/largely crystalline HfO₂ with an oxide layer of 50% Al and 50% Sn", "family": "dipole layers between amorphous silica and largely crystalline hafnia", "design": {"dopant": "Al", "codopant": "Sn", "share": 50}, "added_cations_1e14_per_cm2": {"Al": 3.63, "Sn": 3.63}, "method": "Learned potentials made this structure. NEP89 quenched the two films, and PET-MAD relaxed them, and then, with every mass set to 25 u, melted the middle of the stack at 5000 K, held it at 3200 K for 4.5 ps, cooled it to 1400 K in 9 ps and then to 100 K, and relaxed it. r²SCAN at 500 eV (PAW, Γ point, dipole correction) then relaxed it for up to 12 steps, towards 0.12 eV/Å. Atoms tagged 0 stayed where the potentials put them, and those tagged 2 moved as one body. The undoped stacks' and crystalline oxides' values were calculated beforehand in the DFT code, with the same PAW files. A threshold shift is the vacuum step of a blank, which is the same stack with a layer of HfO₂, less this stack's.", "check_against_measurements": "This method missed its check: for six elements, differences between mean shifts were 0.32 V off, where 0.25 was allowed and predicting no change gives 0.44. That supports a large change's direction, and not its size. The other quantities are unchecked. Measured with Al alone, in other stacks: +40 mV for each 10¹⁴/cm² (Suarez-Segovia et al., IEEE Electron Device Letters), and +0.12 V for 0.56 nm of its oxide (Zheng et al., IEEE Transactions on Electron Devices, 2022). No measured shift was compared for Sn.", "limits": "There is no silicon channel, gate metal or fixed charge, and the layer was put at the interface by hand. The potentials have no explicit long-range electrostatics. PET-MAD's energies favour large dipoles more than r²SCAN's do, so it probably exaggerates differences between layers. The slab's free faces can set its gap. The melt's height is fixed by an assumed volume for each oxide, which the added thickness mostly repeats.", "note": "This is one small glass. Its step scatters from glass to glass by 0.6 to 1.2 V, depending on the layer, so only the mean of many is a prediction. A state's shares are as the DFT code divides it among the atoms, and another division would give other shares.", "zero_of_the_shifts": "The blank only adds HfO₂ to HfO₂, which should shift nothing, yet its vacuum step lies 0.26 ± 0.05 V from that of the stack with no layer, for an unknown cause. So the zero of these shifts is unsure by about that much, and those from the blank were mostly more negative than the measured ones.", "threshold_shift_of_all_cells_V": {"mean": 0.034, "standard_error": 0.079, "cells": 118, "mean_from_the_stack_with_no_layer": 0.298}, "left_out_of_the_mean_because": "the gap was under 0.2 eV", "r2SCAN": {"vacuum_step_hafnia_less_silica_eV": -0.858, "slab_gap_eV": 0.016, "highest_filled_state_shares": {"O": 0.96, "Si": 0.0, "Hf": 0.03, "Sn": 0.0, "Al": 0.0}, "lowest_empty_state_shares": {"O": 0.55, "Si": 0.02, "Hf": 0.01, "Sn": 0.42, "Al": 0.0}, "threshold_shift_V": -0.557, "largest_force_left_eV_per_angstrom": 0.456, "dopants": {"Al": {"effective_coordination_number": 4.02, "oxygen_bond_angstrom": 1.783, "share_of_its_oxygens_on_Si": 0.33, "share_of_its_oxygens_on_Hf": 0.8}, "Sn": {"effective_coordination_number": 4.56, "oxygen_bond_angstrom": 2.023, "share_of_its_oxygens_on_Si": 0.33, "share_of_its_oxygens_on_Hf": 0.83}}, "Si_O_Si_bridges": 40, "oxygens_on_one_Si": 16, "O_O_bonds": 0}, "structure_from_the_learned_potentials": {"cell_angstrom": [10.5, 10.5, 29.0], "elements": "O O O O O Si Si O Si Si Si O Si Si O O O Si O Si Si O O Si Si Si O O O O O Si O O O O O O O O Si O O O Si O O O O O O O O Si O O O Si Si O Si Si Si O Si O Si O O O O O Hf O O O Hf O Hf O O O O O O O Hf O O O Hf Hf O O O O Hf O O O O O O Hf Hf O Hf O Hf O O Hf O O Hf Hf O O Hf O Hf O Hf O Hf O Hf O O Hf O Hf O O Hf O O O O O O O Hf Hf Sn O O O O O Al Al O Sn O O Sn O O O Al O Al O Sn O", "tags": "1010110000001111001011010011000100110011101000010101110010110100101101102112222212121122122122212121111111122221112221122112111222121212212112111111111111111111111111", "positions_angstrom": [[0.787, 7.969, 11.546], [6.463, 9.793, 5.364], [8.702, 7.076, 11.222], [7.145, 3.904, 5.744], [5.284, 3.449, 10.947], [9.409, 0.746, 9.166], [5.062, 9.721, 6.202], [4.737, 3.018, 6.288], [2.286, 0.317, 6.281], [1.471, 7.931, 7.55], [6.609, 5.971, 8.637], [3.157, 4.156, 8.018], [2.873, 6.954, 14.3], [1.36, 6.38, 11.801], [1.193, 8.049, 9.104], [7.914, 4.472, 15.698], [5.326, 6.929, 8.262], [5.747, 4.28, 6.479], [1.844, 5.621, 10.424], [3.699, 2.698, 7.477], [0.91, 9.07, 10.3], [2.428, 10.308, 12.958], [3.79, 0.089, 5.645], [7.94, 9.958, 13.682], [8.681, 3.822, 6.312], [6.807, 9.943, 8.631], [10.096, 10.0, 9.987], [6.335, 7.66, 12.3], [4.597, 8.189, 6.092], [6.177, 4.528, 8.03], [0.676, 4.201, 8.656], [4.195, 2.482, 10.277], [8.748, 3.639, 7.932], [8.982, 10.395, 5.424], [0.244, 9.891, 15.613], [9.217, 4.657, 10.301], [1.889, 9.407, 6.993], [8.011, 6.479, 7.916], [9.832, 2.16, 9.838], [7.77, 0.675, 9.141], [2.128, 4.363, 9.356], [4.516, 2.015, 8.696], [6.888, 9.151, 14.723], [9.978, 0.842, 7.641], [9.97, 1.032, 6.025], [5.452, 10.163, 7.741], [8.366, 7.775, 5.601], [2.692, 3.175, 10.289], [2.732, 6.909, 7.298], [2.205, 10.009, 10.43], [0.962, 0.732, 5.417], [4.496, 9.274, 11.622], [4.036, 1.208, 11.244], [3.278, 10.336, 11.621], [9.45, 2.54, 5.665], [2.49, 1.681, 7.155], [6.799, 5.74, 10.195], [7.912, 9.303, 5.942], [6.091, 9.055, 11.54], [6.476, 9.085, 9.95], [9.066, 6.73, 6.656], [8.148, 5.589, 11.081], [4.341, 6.862, 6.953], [4.889, 5.607, 6.048], [2.871, 2.339, 16.22], [9.337, 5.275, 5.974], [9.745, 3.652, 9.195], [9.28, 9.082, 13.381], [0.046, 7.358, 6.986], [2.623, 6.335, 12.807], [0.053, 5.953, 12.71], [7.828, 9.237, 7.576], [9.584, 9.434, 22.096], [7.426, 5.88, 18.421], [2.903, 5.797, 15.499], [0.197, 0.685, 21.817], [6.916, 7.684, 23.187], [5.764, 2.434, 23.627], [4.325, 2.433, 22.107], [2.956, 9.426, 23.569], [1.232, 2.283, 19.447], [0.512, 5.935, 23.632], [4.193, 9.962, 19.618], [5.765, 5.938, 23.627], [8.881, 8.047, 17.357], [4.857, 4.654, 17.732], [6.916, 4.185, 23.192], [2.955, 5.929, 23.581], [4.489, 2.497, 19.953], [0.198, 4.183, 21.82], [9.582, 2.435, 22.099], [10.127, 7.961, 15.85], [2.919, 0.683, 21.622], [5.445, 4.183, 21.811], [2.956, 2.425, 23.586], [4.277, 7.737, 14.312], [9.583, 5.935, 22.095], [9.41, 2.54, 20.023], [0.513, 2.432, 23.636], [7.778, 0.549, 19.024], [9.451, 1.396, 17.275], [5.814, 6.436, 16.136], [8.447, 6.86, 14.186], [2.896, 1.186, 19.385], [6.257, 7.06, 14.169], [4.112, 2.936, 15.338], [2.519, 9.925, 14.931], [5.446, 7.681, 21.801], [4.327, 5.931, 22.106], [2.922, 7.671, 21.621], [8.203, 2.438, 23.564], [8.606, 7.535, 19.298], [0.926, 7.461, 17.363], [5.215, 5.816, 20.002], [1.664, 7.68, 23.206], [1.663, 4.18, 23.212], [8.172, 4.184, 21.608], [6.371, 0.721, 16.935], [9.23, 4.81, 14.299], [8.172, 0.689, 21.607], [6.913, 0.685, 23.19], [9.656, 5.928, 20.013], [9.994, 0.721, 19.267], [8.204, 9.435, 23.557], [5.538, 6.897, 18.136], [5.474, 5.135, 13.886], [5.7, 4.033, 19.399], [2.92, 4.172, 21.628], [0.514, 9.432, 23.634], [4.329, 9.431, 22.099], [10.448, 5.913, 15.524], [1.665, 0.681, 23.208], [9.546, 9.311, 19.934], [0.2, 7.685, 21.812], [1.28, 5.353, 17.017], [5.765, 9.434, 23.62], [8.204, 5.938, 23.559], [7.263, 3.251, 18.157], [8.174, 7.682, 21.605], [1.366, 10.284, 19.103], [1.666, 5.208, 18.947], [5.443, 0.685, 21.805], [6.032, 10.017, 18.744], [2.279, 8.525, 18.389], [6.162, 3.323, 12.816], [9.92, 4.458, 17.704], [10.107, 3.055, 14.496], [8.407, 0.806, 14.435], [1.648, 7.973, 14.647], [1.929, 3.56, 16.639], [7.691, 1.624, 17.636], [8.177, 4.627, 17.418], [6.69, 8.252, 19.362], [10.176, 1.296, 15.349], [1.829, 1.357, 15.387], [5.582, 8.85, 17.195], [0.191, 4.091, 19.564], [7.039, 10.169, 12.319], [3.638, 7.17, 18.401], [4.364, 0.043, 14.95], [9.436, 7.469, 12.714], [7.885, 4.774, 12.5], [5.712, 9.99, 15.822], [2.844, 9.38, 16.847], [4.702, 4.774, 15.727], [3.409, 1.572, 17.537]]}, "structure_after_r2SCAN": {"cell_angstrom": [10.5, 10.5, 29.0], "elements": "O O O O O Si Si O Si Si Si O Si Si O O O Si O Si Si O O Si Si Si O O O O O Si O O O O O O O O Si O O O Si O O O O O O O O Si O O O Si Si O Si Si Si O Si O Si O O O O O Hf O O O Hf O Hf O O O O O O O Hf O O O Hf Hf O O O O Hf O O O O O O Hf Hf O Hf O Hf O O Hf O O Hf Hf O O Hf O Hf O Hf O Hf O Hf O O Hf O Hf O O Hf O O O O O O O Hf Hf Sn O O O O O Al Al O Sn O O Sn O O O Al O Al O Sn O", "tags": "1010110000001111001011010011000100110011101000010101110010110100101101102112222212121122122122212121111111122221112221122112111222121212212112111111111111111111111111", "positions_angstrom": [[0.881, 8.084, 11.523], [6.463, 9.793, 5.364], [8.877, 7.181, 11.072], [7.145, 3.904, 5.744], [5.354, 3.485, 10.863], [9.404, 0.767, 9.157], [5.062, 9.721, 6.202], [4.737, 3.018, 6.288], [2.286, 0.317, 6.281], [1.471, 7.931, 7.55], [6.609, 5.971, 8.637], [3.157, 4.156, 8.018], [3.129, 7.141, 14.122], [1.523, 6.481, 11.696], [1.201, 8.07, 9.104], [8.124, 4.794, 15.508], [5.326, 6.929, 8.262], [5.747, 4.28, 6.479], [1.951, 5.701, 10.318], [3.699, 2.698, 7.477], [0.974, 9.164, 10.238], [2.364, 10.448, 12.818], [3.79, 0.089, 5.645], [7.996, 10.167, 13.435], [8.681, 3.822, 6.312], [6.807, 9.943, 8.631], [10.139, 10.05, 9.972], [6.514, 7.755, 12.25], [4.597, 8.189, 6.092], [6.177, 4.528, 8.03], [0.676, 4.201, 8.656], [4.205, 2.489, 10.253], [8.748, 3.639, 7.932], [8.982, 10.395, 5.424], [0.293, 10.027, 15.31], [9.245, 4.671, 10.282], [1.889, 9.407, 6.993], [8.011, 6.479, 7.916], [9.818, 2.176, 9.849], [7.766, 0.676, 9.154], [2.141, 4.386, 9.327], [4.516, 2.015, 8.696], [7.057, 9.299, 14.57], [9.978, 0.842, 7.641], [9.97, 1.032, 6.025], [5.452, 10.163, 7.741], [8.366, 7.775, 5.601], [2.742, 3.237, 10.31], [2.732, 6.909, 7.298], [2.295, 10.072, 10.3], [0.962, 0.732, 5.417], [4.477, 9.271, 11.609], [4.124, 1.245, 11.238], [3.309, 10.387, 11.552], [9.45, 2.54, 5.665], [2.49, 1.681, 7.155], [6.844, 5.779, 10.208], [7.912, 9.303, 5.942], [6.083, 9.112, 11.501], [6.454, 9.066, 9.919], [9.066, 6.73, 6.656], [8.272, 5.73, 10.988], [4.341, 6.862, 6.953], [4.889, 5.607, 6.048], [2.943, 2.552, 16.067], [9.337, 5.275, 5.974], [9.75, 3.652, 9.181], [9.301, 9.37, 12.938], [0.046, 7.358, 6.986], [2.834, 6.546, 12.616], [0.232, 6.013, 12.576], [7.828, 9.237, 7.576], [9.663, 9.571, 21.831], [7.436, 5.968, 18.275], [3.116, 5.911, 15.223], [0.276, 0.821, 21.551], [6.994, 7.821, 22.922], [5.843, 2.571, 23.361], [4.404, 2.569, 21.841], [3.035, 9.563, 23.304], [1.33, 2.423, 19.186], [0.591, 6.072, 23.367], [4.233, 9.978, 19.367], [5.844, 6.074, 23.361], [8.891, 8.116, 17.104], [4.985, 4.713, 17.532], [6.995, 4.322, 22.927], [3.034, 6.066, 23.315], [4.638, 2.612, 19.687], [0.276, 4.319, 21.554], [9.66, 2.571, 21.834], [10.282, 8.082, 15.758], [2.998, 0.82, 21.356], [5.524, 4.319, 21.545], [3.035, 2.562, 23.32], [4.579, 7.826, 14.162], [9.662, 6.071, 21.83], [9.497, 2.667, 19.75], [0.591, 2.568, 23.371], [7.844, 0.652, 18.793], [9.522, 1.516, 17.041], [5.97, 6.481, 15.971], [8.834, 7.144, 14.072], [2.974, 1.36, 19.158], [6.566, 7.261, 14.151], [4.171, 3.057, 15.096], [2.562, 10.146, 14.791], [5.525, 7.817, 21.536], [4.406, 6.067, 21.84], [3.001, 7.807, 21.355], [8.282, 2.575, 23.299], [8.659, 7.673, 19.082], [0.993, 7.724, 17.344], [5.152, 5.962, 19.719], [1.743, 7.816, 22.94], [1.742, 4.316, 22.947], [8.251, 4.321, 21.342], [6.454, 0.833, 16.705], [9.609, 5.036, 14.25], [8.251, 0.825, 21.342], [6.992, 0.822, 22.924], [9.708, 6.078, 19.757], [10.101, 0.841, 19.048], [8.282, 9.572, 23.292], [5.552, 6.979, 17.92], [5.595, 5.228, 13.706], [5.857, 4.182, 19.221], [2.999, 4.309, 21.363], [0.592, 9.569, 23.368], [4.408, 9.568, 21.833], [10.815, 6.092, 15.442], [1.744, 0.817, 22.942], [9.627, 9.436, 19.673], [0.279, 7.822, 21.546], [1.718, 5.734, 16.998], [5.844, 9.571, 23.354], [8.283, 6.075, 23.294], [7.384, 3.384, 17.906], [8.253, 7.819, 21.339], [1.471, 10.423, 18.856], [1.789, 5.399, 18.934], [5.522, 0.821, 21.539], [6.104, 10.135, 18.501], [2.481, 8.72, 18.258], [6.304, 3.778, 12.575], [10.075, 4.678, 17.494], [10.252, 3.201, 14.311], [8.444, 1.031, 14.182], [1.914, 8.146, 14.522], [2.168, 3.852, 16.574], [7.772, 1.745, 17.429], [8.32, 4.794, 17.249], [6.727, 8.371, 19.102], [10.22, 1.437, 15.13], [1.866, 1.573, 15.273], [5.596, 8.958, 16.96], [0.279, 4.23, 19.313], [6.928, 10.354, 12.196], [3.549, 7.08, 17.808], [4.446, 0.155, 14.694], [9.668, 7.721, 12.505], [7.988, 4.984, 12.461], [5.772, 10.115, 15.605], [2.933, 9.57, 16.687], [4.809, 4.853, 15.558], [3.516, 1.708, 17.316]]}, "run_times": ["melt and quench of 2 cells with the learned potential PET-MAD, 64 runs (166 atoms): 2,218 to 4,771 s each on 4 vCPUs (AMD EPYC, Intel Xeon).", "r²SCAN relaxation, 128 runs (166 atoms): 93 to 1,556 s each on 16 vCPUs (AMD EPYC, Intel Xeon).", "HSE06 single point, 4 runs (166 atoms): 420 to 564 s each on 16 vCPUs (AMD EPYC)."]}